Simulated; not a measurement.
{"formula": "MgRh2Bi", "space_group": "I4/mmm", "property": "orbital make-up of the electronic states", "method": {"name": "r²SCAN, with Löwdin's projections of the states", "program": "our DFT code", "known_error": "In our tests on 61 crystals, our DFT code and VASP agreed within 0.05 eV on a centre and 1 point on a share nine times in ten, but another choice of orbitals often changes a share by 10 to 60% of itself, and typically moves a centre by 0.1 eV, or by 0.3 for an early metal's d and 0.7 for a metal's p."}, "notes": ["Our DFT code projects the states on free atoms' orbitals, made orthogonal by Löwdin's method, and our own script averages over energy, so counts and shares are approximate.", "A shell's centre is the mean energy of the middle 80% of its filled states, over all its element's atoms, and its marks are the means around their 10% and 90% points. Its count includes its share of the bonds, so a formally empty shell has one too.", "Energies are from the Fermi level, and states are counted down to −12 eV, or −17 for Bi 6s and Bi 6p. A shell may have gaps between its marks, so its centre is a mean and needn't be a level. Weight in a distant band can pull a mark far out, and the centre too.", "Densities of states are of both spins, and are converged to about 5%, except beside narrow peaks and in dips. Those at the Fermi level are averaged over about 0.1 eV, so beside a steep edge they take in its tail.", "The rest of the states lies in shells that aren't named, such as most elements' outer s, or in no orbital, as between the atoms. Most metals' empty p shells aren't projected on, so their neighbours' counts and shares take in part of that weight.", "These states are calculated without spin–orbit coupling, which would split Bi 6p."], "structure": {"cell": {"a": 4.33, "c": 7.167}, "sites": [["Mg", "2a", 0, 0, 0], ["Rh", "4d", 0, 0.5, 0.25], ["Bi", "2b", 0, 0, 0.5]], "relaxed_in": "r²SCAN", "starting_structure": "a calculated one from the Alexandria database"}, "values": {"filled_shells": {"Rh 4d": {"electrons_per_atom": 8.6, "centre_eV": -2.5, "lower_mark_eV": -4.4, "upper_mark_eV": -1.2}, "Bi 6s": {"electrons_per_atom": 1.7, "centre_eV": -12.13, "lower_mark_eV": -12.8, "upper_mark_eV": -5.7}, "Bi 6p": {"electrons_per_atom": 3.4, "centre_eV": -4.75, "lower_mark_eV": -6.4, "upper_mark_eV": -1.8}}, "states_at_the_fermi_level_per_eV_per_atom": 0.26, "mean_states_per_eV_per_atom_in_ranges_from_the_fermi_level": {"−1.5 to 0 eV": 0.58, "−0.3 to 0 eV": 0.26, "0 to 0.3 eV": 0.34, "0 to 1.5 eV": 0.47}, "shares_at_the_fermi_level_percent": {"Rh 4d": 64, "Bi 6p": 20, "Bi 6s": 2, "the rest": 14}, "states_at_the_fermi_level_per_eV_per_atom_of_its_element": {"Rh 4d": 0.33, "Bi 6s": 0.026, "Bi 6p": 0.21}}, "ground_state": {"method": "r²SCAN", "program": "our DFT code", "energy_above_hull_meV_per_atom": 79, "magnetic_order": "none"}, "notes_on_the_results": {"notes": ["Within 1.5 eV of the Fermi level the density of states, per eV and atom and averaged over about 0.1 eV, is highest (1.65) at the lower end of that range. Within 1.5 eV of the Fermi level it is lowest (0.25) at −0.10 eV."]}, "run_times": {"this_property": ["Our DFT code, r²SCAN single point with density of states (4 atoms, 10×10×10 k-mesh, 18×18×18 k-mesh for the density of states): 20 s on 4 vCPUs (AMD EPYC)."]}}